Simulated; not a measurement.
{"formula": "CrNi12Si3", "space_group": "P4/mmm", "property": "orbital make-up of the electronic states", "method": {"name": "r²SCAN, with Löwdin's projections of the states", "program": "our DFT code", "known_error": "In our tests on 61 crystals, our DFT code and VASP agreed within 0.05 eV on a centre and 1 point on a share nine times in ten, but another choice of orbitals often changes a share by 10 to 60% of itself, and typically moves a centre by 0.1 eV, or by 0.3 for an early metal's d and 0.7 for a metal's p."}, "notes": ["Our DFT code projects the states on free atoms' orbitals, made orthogonal by Löwdin's method, and our own script averages over energy, so counts and shares are approximate.", "A shell's centre is the mean energy of the middle 80% of its filled states, over all its element's atoms, and its marks are the means around their 10% and 90% points. Its count includes its share of the bonds, so a formally empty shell has one too.", "Energies are from the Fermi level, and states are counted down to −12 eV, or −17 for Cr 3d and Si 3p. A shell may have gaps between its marks, so its centre is a mean and needn't be a level. Weight in a distant band can pull a mark far out, and the centre too.", "Densities of states are of both spins, and are converged to about 5%, except beside narrow peaks and in dips. Those at the Fermi level are averaged over about 0.1 eV, so beside a steep edge they take in its tail.", "The rest of the states lies in shells that aren't named, such as most elements' outer s, or in no orbital, as between the atoms. Most metals' empty p shells aren't projected on, so their neighbours' counts and shares take in part of that weight.", "The remaining notes are on the crystal's structure and ground state.", "r²SCAN puts the magnetic metals Cr, Fe and Co too low in energy beside many of their compounds, so one that has been made can seem unstable, most of all where that element is among its competing phases.", "r²SCAN can give a metal moments that are too large, or that the real one lacks, and can choose the wrong order."], "caution": "The crystal's structure or ground state is in some doubt; see the notes after the results.", "values": {"filled_shells": {"Cr 3d": {"electrons_per_atom": 5.1, "centre_eV": -2.57, "lower_mark_eV": -4.7, "upper_mark_eV": -0.5}, "Ni 3d": {"electrons_per_atom": 8.9, "centre_eV": -2.19, "lower_mark_eV": -4.2, "upper_mark_eV": -0.7}, "Si 3p": {"electrons_per_atom": 3.0, "centre_eV": -5.14, "lower_mark_eV": -7.6, "upper_mark_eV": -2.3}}, "states_at_the_fermi_level_per_eV_per_atom": 0.57, "mean_states_per_eV_per_atom_in_ranges_from_the_fermi_level": {"−1.5 to 0 eV": 1.74, "−0.3 to 0 eV": 1.09, "0 to 0.3 eV": 0.56, "0 to 1.5 eV": 0.53}, "shares_at_the_fermi_level_percent": {"Ni 3d": 82, "Cr 3d": 10, "Si 3p": 3, "the rest": 4}, "states_at_the_fermi_level_per_eV_per_atom_of_its_element": {"Cr 3d": 0.91, "Ni 3d": 0.63, "Si 3p": 0.1}}, "structure": {"cell": {"a": 3.481, "c": 13.895}, "sites": [["Cr", "1a", 0, 0, 0], ["Ni", "1c", 0.5, 0.5, 0], ["Ni", "1d", 0.5, 0.5, 0.5], ["Ni", "2h", 0.5, 0.5, 0.2523], ["Ni", "4i", 0, 0.5, 0.1281], ["Ni", "4i", 0, 0.5, 0.3758], ["Si", "1b", 0, 0, 0.5], ["Si", "2g", 0, 0, 0.2521]], "relaxed_in": "r²SCAN", "starting_structure": "a calculated one from the Alexandria database"}, "ground_state": {"method": "r²SCAN", "program": "our DFT code", "energy_above_hull_meV_per_atom": 16, "magnetic_order": "ferromagnetic", "kind_of_order_is_decided_in_this_method": false}, "notes_on_the_results": {"notes": ["Within 1.5 eV of the Fermi level the density of states, per eV and atom and averaged over about 0.1 eV, is highest (3.07) at −1.30 eV. It stays above half of that from −1.88 to −0.78 eV, which reaches beyond those 1.5 eV. Within 1.5 eV of the Fermi level it is lowest (0.42) at +0.45 eV.", "The remaining notes are on the crystal's structure and ground state.", "The magnetic order is undecided, since the lowest states are too close to rank with confidence."]}, "run_times": {"this_property": ["Our DFT code, r²SCAN single point with density of states (16 atoms, 300 k-points, 1,805-point k-mesh for the density of states, spin-polarised): 86 s on 16 vCPUs (AMD EPYC)."]}}